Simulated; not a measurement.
{"material": "amorphous SiO₂/largely crystalline HfO₂ with an oxide layer of 75% V and 25% Sn", "family": "dipole layers between amorphous silica and largely crystalline hafnia", "design": {"dopant": "Sn", "codopant": "V", "share": 75}, "added_cations_1e14_per_cm2": {"Sn": 1.81, "V": 5.44}, "method": "Learned potentials made this structure. NEP89 quenched the two films, and PET-MAD relaxed them, and then, with every mass set to 25 u, melted the middle of the stack at 5000 K, held it at 3200 K for 4.5 ps, cooled it to 1400 K in 9 ps and then to 100 K, and relaxed it. r²SCAN at 500 eV (PAW, Γ point, dipole correction) then relaxed it for up to 12 steps, towards 0.12 eV/Å. Atoms tagged 0 stayed where the potentials put them, and those tagged 2 moved as one body. The undoped stacks' and crystalline oxides' values were calculated beforehand in the DFT code, with the same PAW files. A threshold shift is the vacuum step of a blank, which is the same stack with a layer of HfO₂, less this stack's.", "check_against_measurements": "This method missed its check: for six elements, differences between mean shifts were 0.32 V off, where 0.25 was allowed and predicting no change gives 0.44. That supports a large change's direction, and not its size. The other quantities are unchecked. No measured shift was compared for Sn. No measured shift was compared for V.", "limits": "There is no silicon channel, gate metal or fixed charge, and the layer was put at the interface by hand. The potentials have no explicit long-range electrostatics. PET-MAD's energies favour large dipoles more than r²SCAN's do, so it probably exaggerates differences between layers. The slab's free faces can set its gap. The melt's height is fixed by an assumed volume for each oxide, which the added thickness mostly repeats.", "note": "This is one small glass. Its step scatters from glass to glass by 0.6 to 1.2 V, depending on the layer, so only the mean of many is a prediction. A state's shares are as the DFT code divides it among the atoms, and another division would give other shares.", "zero_of_the_shifts": "The blank only adds HfO₂ to HfO₂, which should shift nothing, yet its vacuum step lies 0.26 ± 0.05 V from that of the stack with no layer, for an unknown cause. So the zero of these shifts is unsure by about that much, and those from the blank were mostly more negative than the measured ones. This layer's mean shift is negative from the blank and positive from the stack with no layer, so the calculation doesn't show which way it moves a threshold.", "threshold_shift_of_all_cells_V": {"mean": -0.144, "standard_error": 0.078, "cells": 119, "mean_from_the_stack_with_no_layer": 0.134}, "r2SCAN": {"vacuum_step_hafnia_less_silica_eV": -2.019, "slab_gap_eV": 1.89, "highest_filled_state_shares": {"Si": 0.02, "O": 0.96, "Hf": 0.0, "V": 0.0, "Sn": 0.01}, "lowest_empty_state_shares": {"Si": 0.0, "O": 0.26, "Hf": 0.03, "V": 0.71, "Sn": 0.0}, "threshold_shift_V": 0.623, "largest_force_left_eV_per_angstrom": 0.116, "dopants": {"Sn": {"effective_coordination_number": 4.27, "oxygen_bond_angstrom": 1.976, "share_of_its_oxygens_on_Si": 0.67, "share_of_its_oxygens_on_Hf": 0.22}, "V": {"effective_coordination_number": 3.83, "oxygen_bond_angstrom": 1.721, "share_of_its_oxygens_on_Si": 0.09, "share_of_its_oxygens_on_Hf": 0.7}}, "Si_O_Si_bridges": 44, "oxygens_on_one_Si": 8, "O_O_bonds": 0}, "structure_from_the_learned_potentials": {"cell_angstrom": [10.5, 10.5, 30.0], "elements": "Si O O Si O O O O O O O O O O Si O O O O Si O Si O Si O O O Si O O Si O Si Si O O O O O Si O O Si Si Si Si Si O O O O O O Si Si O O O Si Si Si Si O O O O O O Si Si O O O O Hf O O Hf Hf O O Hf O O O O O Hf Hf O O Hf Hf O O Hf O O O O O Hf O O O Hf Hf Hf O O Hf O O O Hf O O O O O O O O Hf O Hf Hf Hf Hf O O O O O O O O Hf Hf Hf Hf O O O V O V Sn O Sn O O O V O O O O O O O O O O V V O O O V O", "tags": "100111110011010010000000101011011001100100010100000110010011110011111001221221222221111112221121211121212221121212221122112211212111221212221111111111111111111111111111111", "positions_angstrom": [[5.644, 5.064, 9.928], [6.033, 1.217, 6.398], [3.886, 8.082, 8.714], [3.384, 4.528, 11.671], [8.692, 3.336, 11.893], [0.386, 6.824, 12.08], [10.069, 0.407, 10.026], [7.002, 4.257, 10.082], [4.447, 2.524, 8.125], [1.002, 2.716, 5.361], [2.92, 3.159, 12.387], [7.803, 9.76, 10.198], [8.086, 0.843, 8.084], [1.48, 7.62, 9.837], [3.244, 1.565, 8.654], [6.092, 9.52, 7.93], [2.576, 6.538, 17.082], [9.304, 9.105, 8.133], [6.905, 5.936, 6.127], [1.547, 9.244, 5.965], [5.449, 5.414, 8.377], [9.769, 4.477, 8.594], [0.288, 3.91, 7.494], [2.596, 6.413, 6.088], [7.029, 1.704, 10.523], [10.462, 9.365, 5.686], [9.057, 0.473, 12.55], [6.982, 0.121, 7.1], [4.097, 5.536, 12.704], [4.417, 4.172, 10.471], [2.14, 1.703, 5.976], [5.816, 6.369, 10.855], [5.207, 6.688, 12.34], [4.805, 9.402, 8.901], [7.857, 9.764, 6.032], [9.11, 3.171, 9.318], [0.932, 1.501, 11.964], [8.753, 5.523, 7.904], [1.642, 5.239, 5.49], [2.529, 1.709, 11.784], [5.622, 3.816, 6.226], [9.032, 7.354, 6.069], [8.516, 5.862, 6.34], [7.956, 9.913, 13.115], [4.952, 2.414, 6.574], [10.39, 0.323, 11.638], [9.152, 8.893, 6.498], [4.192, 6.049, 6.069], [2.104, 0.169, 5.424], [2.278, 7.878, 5.383], [9.487, 4.816, 5.479], [2.819, 1.781, 10.181], [0.546, 9.409, 12.025], [5.515, 5.344, 6.741], [2.284, 7.912, 8.465], [5.277, 9.974, 10.349], [2.138, 6.531, 7.643], [2.01, 1.713, 7.612], [8.871, 10.309, 9.117], [0.707, 8.128, 12.998], [0.957, 6.283, 10.644], [7.951, 3.048, 10.456], [3.814, 0.082, 8.492], [1.738, 9.137, 7.569], [10.419, 5.417, 9.766], [7.046, 3.805, 16.356], [2.149, 5.271, 10.966], [3.356, 0.557, 12.555], [6.634, 0.156, 10.877], [0.465, 4.179, 5.904], [3.65, 2.209, 5.627], [4.502, 8.105, 12.069], [7.304, 10.137, 24.572], [2.056, 3.126, 24.59], [7.137, 8.36, 20.244], [2.057, 10.13, 24.578], [4.5, 6.623, 24.639], [10.202, 9.714, 19.067], [5.929, 3.126, 23.098], [9.744, 3.13, 24.636], [7.304, 3.133, 24.566], [0.684, 10.131, 23.106], [9.746, 6.633, 24.63], [6.498, 9.174, 18.476], [5.189, 6.485, 17.265], [6.558, 10.494, 12.495], [6.0, 1.509, 19.062], [4.77, 10.272, 19.206], [7.094, 5.708, 17.182], [2.056, 6.633, 24.588], [4.5, 3.121, 24.634], [0.686, 3.132, 23.115], [1.923, 4.73, 20.513], [7.534, 6.698, 18.921], [10.069, 4.881, 22.82], [2.175, 1.342, 20.458], [2.093, 8.378, 22.626], [0.837, 10.039, 20.965], [8.682, 0.233, 19.859], [9.24, 2.591, 17.542], [7.341, 8.38, 22.621], [2.844, 8.573, 17.377], [10.067, 8.382, 22.814], [3.61, 5.332, 19.461], [2.096, 4.883, 22.633], [8.599, 8.381, 24.203], [3.348, 1.373, 24.211], [7.373, 1.455, 20.516], [9.149, 5.721, 17.417], [7.342, 4.888, 22.617], [7.372, 4.966, 20.437], [4.499, 10.123, 24.636], [10.452, 0.435, 14.894], [9.746, 10.131, 24.629], [8.596, 1.381, 24.2], [7.339, 1.382, 22.614], [0.788, 3.048, 21.004], [6.298, 6.635, 21.019], [10.068, 1.384, 22.816], [4.813, 1.374, 22.814], [0.518, 1.384, 19.069], [4.028, 3.947, 17.361], [4.818, 4.877, 22.823], [3.348, 8.373, 24.212], [6.144, 3.257, 20.974], [2.295, 8.534, 20.54], [8.596, 4.881, 24.203], [6.376, 9.437, 16.284], [5.93, 10.127, 23.104], [9.083, 8.234, 19.968], [9.565, 9.697, 17.157], [8.666, 3.058, 20.079], [2.092, 1.386, 22.626], [4.816, 8.375, 22.821], [3.526, 1.434, 18.902], [7.306, 6.632, 24.582], [0.769, 4.128, 18.782], [0.687, 6.632, 23.111], [5.935, 6.627, 23.109], [3.351, 4.874, 24.216], [4.727, 3.133, 19.225], [3.821, 8.237, 19.269], [0.374, 7.542, 18.547], [3.292, 3.147, 20.676], [3.823, 5.588, 17.74], [6.171, 10.114, 20.921], [10.412, 9.539, 15.617], [3.791, 9.339, 13.346], [1.559, 9.292, 16.052], [8.037, 7.262, 14.119], [8.698, 5.367, 14.062], [7.02, 0.974, 16.472], [1.448, 6.659, 20.942], [9.483, 6.612, 18.865], [6.355, 4.465, 18.772], [1.783, 9.59, 18.742], [10.167, 8.108, 14.338], [2.179, 8.231, 13.639], [8.608, 2.502, 14.726], [4.417, 9.789, 17.222], [5.026, 9.282, 14.85], [6.232, 6.695, 13.562], [7.325, 7.472, 16.036], [9.402, 5.54, 20.199], [10.152, 2.877, 19.049], [7.953, 2.38, 16.308], [8.255, 8.422, 12.539], [3.452, 10.253, 20.847], [7.839, 9.652, 14.723], [8.135, 3.802, 13.505], [6.569, 3.808, 13.402]]}, "structure_after_r2SCAN": {"cell_angstrom": [10.5, 10.5, 30.0], "elements": "Si O O Si O O O O O O O O O O Si O O O O Si O Si O Si O O O Si O O Si O Si Si O O O O O Si O O Si Si Si Si Si O O O O O O Si Si O O O Si Si Si Si O O O O O O Si Si O O O O Hf O O Hf Hf O O Hf O O O O O Hf Hf O O Hf Hf O O Hf O O O O O Hf O O O Hf Hf Hf O O Hf O O O Hf O O O O O O O O Hf O Hf Hf Hf Hf O O O O O O O O Hf Hf Hf Hf O O O V O V Sn O Sn O O O V O O O O O O O O O O V V O O O V O", "tags": "100111110011010010000000101011011001100100010100000110010011110011111001221221222221111112221121211121212221121212221122112211212111221212221111111111111111111111111111111", "positions_angstrom": [[5.662, 5.064, 9.923], [6.033, 1.217, 6.398], [3.886, 8.082, 8.714], [3.396, 4.544, 11.65], [8.725, 3.324, 11.871], [0.417, 6.813, 12.073], [10.078, 0.417, 10.01], [7.031, 4.277, 10.092], [4.447, 2.524, 8.125], [1.002, 2.716, 5.361], [2.89, 3.193, 12.369], [7.813, 9.776, 10.204], [8.086, 0.843, 8.084], [1.464, 7.635, 9.83], [3.244, 1.565, 8.654], [6.092, 9.52, 7.93], [2.516, 6.536, 17.032], [9.304, 9.105, 8.133], [6.905, 5.936, 6.127], [1.547, 9.244, 5.965], [5.449, 5.414, 8.377], [9.769, 4.477, 8.594], [0.288, 3.91, 7.494], [2.596, 6.413, 6.088], [7.026, 1.719, 10.513], [10.462, 9.365, 5.686], [9.07, 0.477, 12.526], [6.982, 0.121, 7.1], [4.096, 5.55, 12.697], [4.457, 4.155, 10.489], [2.14, 1.703, 5.976], [5.821, 6.37, 10.853], [5.21, 6.691, 12.329], [4.805, 9.402, 8.901], [7.857, 9.764, 6.032], [9.111, 3.161, 9.296], [0.938, 1.497, 11.964], [8.753, 5.523, 7.904], [1.642, 5.239, 5.49], [2.527, 1.733, 11.776], [5.622, 3.816, 6.226], [9.032, 7.354, 6.069], [8.516, 5.862, 6.34], [7.959, 9.94, 13.097], [4.952, 2.414, 6.574], [10.4, 0.325, 11.616], [9.152, 8.893, 6.498], [4.192, 6.049, 6.069], [2.104, 0.169, 5.424], [2.278, 7.878, 5.383], [9.487, 4.816, 5.479], [2.818, 1.788, 10.18], [0.551, 9.404, 11.987], [5.515, 5.344, 6.741], [2.284, 7.912, 8.465], [5.279, 9.981, 10.348], [2.138, 6.531, 7.643], [2.01, 1.713, 7.612], [8.876, 10.313, 9.108], [0.729, 8.133, 12.966], [0.968, 6.285, 10.623], [7.962, 3.049, 10.435], [3.814, 0.082, 8.492], [1.738, 9.137, 7.569], [10.427, 5.399, 9.774], [7.043, 3.856, 16.311], [2.199, 5.306, 10.907], [3.378, 0.605, 12.561], [6.636, 0.172, 10.862], [0.465, 4.179, 5.904], [3.65, 2.209, 5.627], [4.532, 8.124, 12.053], [7.284, 10.186, 24.508], [2.036, 3.175, 24.526], [7.059, 8.4, 20.178], [2.037, 10.18, 24.514], [4.48, 6.672, 24.575], [10.184, 9.808, 18.986], [5.909, 3.176, 23.034], [9.724, 3.179, 24.572], [7.284, 3.183, 24.502], [0.664, 10.181, 23.042], [9.725, 6.682, 24.566], [6.471, 9.238, 18.401], [5.141, 6.538, 17.165], [6.563, 10.524, 12.482], [5.971, 1.576, 18.99], [4.734, 10.348, 19.123], [7.064, 5.766, 17.132], [2.036, 6.682, 24.524], [4.48, 3.17, 24.57], [0.666, 3.182, 23.051], [1.895, 4.784, 20.442], [7.477, 6.769, 18.86], [10.049, 4.93, 22.756], [2.154, 1.395, 20.398], [2.072, 8.428, 22.562], [0.815, 10.092, 20.891], [8.713, 0.419, 19.742], [9.212, 2.638, 17.512], [7.321, 8.43, 22.557], [2.847, 8.585, 17.316], [10.047, 8.432, 22.75], [3.586, 5.362, 19.383], [2.075, 4.933, 22.569], [8.579, 8.431, 24.139], [3.328, 1.423, 24.147], [7.341, 1.521, 20.442], [9.112, 5.757, 17.421], [7.322, 4.938, 22.553], [7.338, 5.013, 20.383], [4.479, 10.173, 24.572], [10.517, 0.446, 14.837], [9.725, 10.181, 24.565], [8.575, 1.43, 24.136], [7.319, 1.431, 22.55], [0.751, 3.094, 20.934], [6.25, 6.673, 20.961], [10.048, 1.434, 22.752], [4.792, 1.424, 22.751], [0.544, 1.455, 18.985], [3.986, 3.962, 17.291], [4.798, 4.927, 22.76], [3.328, 8.422, 24.148], [6.11, 3.313, 20.907], [2.272, 8.583, 20.471], [8.576, 4.93, 24.139], [6.382, 9.494, 16.23], [5.91, 10.176, 23.04], [8.994, 8.376, 19.882], [9.528, 9.749, 17.089], [8.636, 3.166, 20.032], [2.072, 1.435, 22.562], [4.796, 8.424, 22.757], [3.491, 1.493, 18.843], [7.286, 6.682, 24.518], [0.692, 4.221, 18.744], [0.666, 6.681, 23.048], [5.915, 6.677, 23.045], [3.331, 4.924, 24.152], [4.686, 3.195, 19.155], [3.801, 8.26, 19.212], [0.322, 7.612, 18.565], [3.257, 3.198, 20.616], [3.791, 5.609, 17.652], [6.156, 10.18, 20.843], [10.385, 9.552, 15.558], [3.808, 9.374, 13.299], [1.506, 9.226, 16.021], [8.039, 7.257, 14.072], [8.736, 5.386, 14.0], [6.992, 1.036, 16.428], [1.433, 6.699, 20.887], [9.415, 6.705, 18.846], [6.308, 4.539, 18.713], [1.777, 9.617, 18.659], [10.174, 8.129, 14.288], [2.204, 8.262, 13.605], [8.627, 2.516, 14.697], [4.385, 9.836, 17.16], [5.04, 9.327, 14.805], [6.229, 6.692, 13.56], [7.331, 7.506, 15.98], [9.347, 5.672, 20.21], [10.13, 2.933, 19.018], [7.943, 2.43, 16.267], [8.227, 8.438, 12.524], [3.434, 10.299, 20.776], [7.874, 9.715, 14.708], [8.174, 3.81, 13.464], [6.606, 3.814, 13.36]]}, "run_times": ["melt and quench of 2 cells with the learned potential PET-MAD, 64 runs (171 atoms): 2,137 to 6,844 s each on 4 vCPUs (AMD EPYC, Intel Xeon).", "r²SCAN relaxation, 128 runs (171 atoms): 112 to 1,856 s each on 16 vCPUs (AMD EPYC, Intel Xeon).", "HSE06 single point, 4 runs (171 atoms): 634 to 1,281 s each on 16 vCPUs (AMD EPYC, Intel Xeon)."]}